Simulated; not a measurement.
{"formula": "Bi3ReO8", "space_group": "I2_13", "property": "band gap", "method": {"name": "HSE06, without phonons or spin–orbit coupling, but for the values that name the coupling", "program": "dft", "known_error": "In our tests on 25 oxides of early transition metals to which it gave 2 to 4 eV, HSE06 missed the measured gap, mostly an edge of absorption, by 0.4 eV on average, and was usually too wide."}, "notes": ["HSE06's band edges were sought on its k-mesh, at points where the ground state's bands lie at or near their edges, and where its own levels pointed to a narrower gap. So a place that symmetry doesn't fix is usually taken from those bands, and is only rough.", "The change that spin–orbit coupling makes to the gap is from HSE06 made self-consistent with it.", "Coordinates of k are in the reciprocal axes of the conventional cell."], "structure": {"cell": {"a": 11.581}, "sites": [["Bi", "24c", 0.0994, 0.1341, 0.6143], ["Re", "8a", 0.1301, 0.1301, 0.1301], ["O", "8a", 0.2169, 0.2169, 0.2169], ["O", "8a", 0.4703, 0.4703, 0.4703], ["O", "12b", 0.4782, 0, 0.25], ["O", "12b", 0.7181, 0, 0.25], ["O", "24c", 0.0073, 0.3792, 0.1877]], "relaxed_in": "r²SCAN", "starting_structure": "a calculated one from the Materials Project"}, "values": {"band_gap_eV": 3.86, "gap_type": "indirect", "valence_top_at": "H", "conduction_bottom_at": "Γ", "least_direct_gap_eV": 3.9, "least_direct_gap_at": "near k = (0.92, 0.04, 0.07)", "band_gap_with_spin_orbit_eV": 3.8, "least_direct_gap_with_spin_orbit_eV": 3.88}, "ground_state": {"method": "r²SCAN", "program": "dft", "energy_above_hull_meV_per_atom": 0, "band_gap_eV": 3.06, "band_gap_with_spin_orbit_eV": 3.04, "magnetic_order": "none"}, "run_times": {"this_property": ["HSE06 single point with band energies, 2 runs (48 atoms, 2×2×2 k-mesh, bands at 2 k-points): 32 to 40 s each on 32 vCPUs (AMD EPYC).", "HSE06+SOC single point with band energies (48 atoms, 2×2×2 k-mesh, bands at 2 k-points): 4.6 min on 32 vCPUs (AMD EPYC).", "Together these used 3.1 vCPU-hours."]}}